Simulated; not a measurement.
{"formula": "Ag2CdMnBr6", "space_group": "R3", "property": "effective masses", "method": {"name": "r²SCAN+U+rVV10 without spin–orbit coupling or phonons, as the bare bands' conductivity masses, averaged over each edge's carriers at 300 K", "program": "The DFT code and BoltzTraP2 26.3.1", "known_error": "We have no test on magnets, whose masses depend strongly on the functional and the U."}, "notes": ["A carrier's mass is the harmonic mean over directions.", "The distance to the next band is the least at one k-point, among the states within 0.1 eV of the edge.", "The masses are averaged over magnetic domains.", "The moments are held in their order, which a real crystal may have lost at 300 K. Another order, even of nearly the same energy, can halve or double a heavy mass.", "These masses can depend strongly on the U, and with the same U two codes differed by a quarter in one of our tests. Real carriers in such a crystal may hop as small polarons, which are left out.", "The remaining notes are on the crystal's structure and ground state.", "In our tests on five chlorides and bromides, the gap in r²SCAN with a U was up to 1.5 eV too narrow.", "r²SCAN+U+rVV10 can choose the wrong magnetic order, or give one to a crystal that really has none."], "values": {"electron_mass_mₑ": 0.26, "electron_masses_by_direction_mₑ": {"in the ab plane": 0.26, "along c": 0.27}, "electron_density_of_states_mass_mₑ": 0.25, "effective_density_of_conduction_states_at_300_K_per_cm3": 3.2e+18, "distance_to_the_next_conduction_band_of_its_spin_eV": 1.01, "hole_mass_mₑ": 2.7, "hole_masses_by_direction_mₑ": {"in the ab plane": 2.7, "along c": 2.8}, "hole_density_of_states_mass_mₑ": 5.1, "effective_density_of_valence_states_at_300_K_per_cm3": 2.9e+20, "distance_to_the_next_valence_band_of_its_spin_eV": 0.0}, "structure": {"cell": {"a": 7.013, "c": 18.66}, "sites": [["Ag", "3a", 0, 0, 0], ["Ag", "3a", 0, 0, 0.4976], ["Cd", "3a", 0, 0, 0.2005], ["Mn", "3a", 0, 0, 0.6993], ["Br", "9b", 0.0301, 0.337, 0.7748], ["Br", "9b", 0.0355, 0.6854, 0.2767]], "relaxed_in": "r²SCAN+U+rVV10 (U = 1.7 eV on Mn)", "starting_structure": "a calculated one from the Alexandria database"}, "ground_state": {"method": "r²SCAN+U+rVV10", "program": "dft", "energy_above_hull_meV_per_atom": 43, "magnetic_order": "antiferromagnetic"}, "notes_on_the_results": {"notes": ["The magnetic cell is twice as large as the crystal's primitive cell. That folds the bands, so the next band can be the same one, brought from another wavevector."]}, "run_times": {"this_property": ["r²SCAN+U+rVV10 single point with band energies, 6 runs (20 atoms, 100 k-points, spin-polarised): from 87 s (bands at 50 k-points) to 6.2 min (bands at 320 k-points) on 16 vCPUs (Intel Xeon), summing to 25 min.", "BoltzTraP2, band interpolation and Boltzmann transport (20 atoms, 14 bands, 717 irreducible k-points): 51 s on 4 vCPUs (AMD EPYC).", "Together these used 6.6 vCPU-hours."]}}